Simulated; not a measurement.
{"material": "amorphous Ta₈₁Bi₁₂Zr₇ oxide", "family": "optical oxide films and glasses", "design": {"base": "Ta", "second": "Bi", "second_percent": 12, "third": "Zr", "third_percent": 7, "fourth": null, "fourth_percent": 0}, "nominal_atomic_percent": {"Bi": 3.59, "O": 70.1, "Ta": 24.22, "Zr": 2.09}, "method": "One cell of this glass, which learned potentials quenched from the melt and DFT then relaxed. One cell's values scatter about the glass's. Springs kept the hot anions from pairing. So fast a quench leaves more disorder than a real glass has, and the composition may really crystallise or unmix. VASP then calculated the cells in r²SCAN+rVV10 at one k-point, without spin. A cell counts as relaxed if no force is over 0.15 eV/Å. A learned potential proposes how the ions follow a strain or a field, and directions in which it slides are pinned. That can leave one cell's modulus a fifth too high. The moduli are Voigt's averages, an upper bound. Neighbours are counted within 1.32 times the cation's usual distance to its three nearest anions, and their means are over the cations. The mean bond length averages each kind of bond's median. The formation energy is from the elements' crystals and molecules, whose runs had their own cutoff and k-meshes, with no correction. The electrons' responses are plain r²SCAN's. The spectrum is of independent electrons on a finer mesh, with the empty bands raised by HSE06's shift. Tauc's line is fitted where α is 30,000 to 200,000 per cm, and no gap is given where it ends well below the cells' lowest transitions. The index is at 633 nm, from ε∞ in a finite field, with that spectrum's dispersion.", "check_against_measurements": {"summary": "Against measurements on dense films and bulk glasses of oxides and oxynitrides, this method's mean error, and its root-mean-square error in a change, were: density 1% low and 5% (45 cases); Young's modulus 18% low and 21% (29 cases); index 1% high and 3% (34 cases); dielectric constant κ 3% low and 37% (76 cases); Tauc gap 13% low and 23% (31 cases, and 1 with no value). Over amorphous materials of all sorts, they were 1% high and 2% for 50 bond lengths, and 1% high and 13% for 53 coordination numbers. No formation energy or thermal conductivity was compared.", "properties": {"density": {"bar": "met", "least_change_taken_as_resolved": "12%"}, "Young's modulus": {"bar": "missed, with an error in a change of 21% (23% among films), against a bar of 11% and 64% for predicting no change", "least_change_taken_as_resolved": "26%"}, "refractive index": {"bar": "missed, with an error in a change of 4.1% among films, against a bar of 3.5% and 19% for predicting no change", "least_change_taken_as_resolved": "7%"}, "dielectric constant κ": {"bar": "missed, with an error in a change of 37% (45% among films), against a bar of 15% and 90% for predicting no change", "least_change_taken_as_resolved": "57%"}, "Tauc gap": {"bar": "missed, with an error in a change of 23%, against a bar of 9% and 39% for predicting no change", "least_change_taken_as_resolved": "26%"}, "mean bond length": {"bar": "missed, with an error in a change of 2.7% among films, against a bar of 2% and 22% for predicting no change", "least_change_taken_as_resolved": "4%"}, "mean coordination number": {"bar": "missed, with an error in a change of 13% (15% among films), against a bar of 10% and 69% for predicting no change", "least_change_taken_as_resolved": "17%"}}}, "atoms_in_the_cell": {"Bi": 3, "O": 71, "Ta": 25, "Zr": 2}, "density_g_per_cm3": 7.817, "youngs_modulus_gpa": 93.358, "mean_coordination": 5.8, "mean_bond_length_angstrom": 2.012, "formation_energy_ev_per_atom": -2.948, "static_dielectric_constant": 24.01, "refractive_index": 2.181, "tauc_gap_ev": 4.457, "bulk_modulus_gpa": 63.633, "shear_modulus_gpa": 37.18, "electronic_dielectric_constant": 4.546, "hse06_gap_between_levels_at_gamma_ev": 4.359, "failures": [], "structure_from_the_learned_potential": {"cubic_cell_side_angstrom": 11.272, "positions_angstrom": {"Bi": [[8.405, 7.882, 8.758], [5.697, 7.923, 4.847], [1.212, 6.867, 10.109]], "O": [[1.84, 5.756, 1.035], [5.755, 6.054, 2.131], [4.888, 6.229, 9.099], [1.081, 8.399, 5.776], [3.357, 7.28, 6.772], [6.355, 10.704, 8.449], [8.176, 5.883, 0.342], [0.536, 1.679, 9.359], [4.086, 4.767, 0.068], [2.193, 5.216, 9.019], [6.642, 3.721, 0.896], [1.452, 7.381, 3.372], [9.528, 5.367, 6.164], [10.417, 3.148, 2.258], [4.059, 9.739, 7.522], [4.858, 9.202, 2.698], [8.43, 10.97, 2.613], [8.371, 3.443, 9.559], [8.511, 1.85, 0.609], [6.187, 8.004, 7.145], [9.211, 10.129, 5.203], [1.646, 2.744, 6.832], [5.291, 8.845, 9.944], [2.223, 3.963, 2.482], [4.292, 0.701, 3.283], [10.829, 9.541, 2.873], [3.42, 8.614, 4.641], [0.682, 7.442, 7.943], [2.802, 8.178, 9.151], [9.493, 7.997, 7.03], [0.001, 4.615, 10.875], [0.1, 0.56, 5.942], [7.998, 5.416, 3.097], [4.445, 10.416, 0.408], [2.092, 10.306, 2.476], [5.937, 4.27, 4.701], [3.56, 1.823, 1.081], [5.618, 3.329, 9.619], [1.122, 10.285, 8.22], [10.079, 7.074, 9.891], [7.413, 0.439, 6.257], [1.619, 1.807, 3.717], [10.74, 5.706, 2.036], [10.563, 10.34, 10.76], [4.238, 4.266, 7.374], [3.749, 2.777, 4.895], [7.426, 8.248, 3.604], [2.802, 11.137, 5.381], [10.517, 4.401, 8.421], [1.037, 5.815, 5.664], [3.724, 7.311, 0.941], [3.562, 5.963, 3.794], [2.82, 2.963, 9.623], [10.218, 7.49, 4.333], [5.528, 10.039, 5.093], [9.477, 1.427, 4.339], [0.555, 8.388, 0.876], [8.192, 5.774, 8.535], [10.79, 0.573, 1.751], [9.708, 11.245, 8.018], [1.664, 11.111, 11.169], [4.639, 3.794, 2.528], [9.414, 2.466, 6.854], [6.975, 3.608, 6.955], [4.968, 1.446, 6.744], [6.293, 0.911, 10.688], [3.643, 0.577, 9.523], [9.208, 7.944, 1.957], [1.115, 2.545, 0.522], [6.758, 8.272, 0.824], [7.585, 2.589, 3.033]], "Ta": [[4.958, 8.68, 0.9], [0.555, 4.155, 1.419], [7.625, 6.824, 1.832], [11.139, 7.475, 2.426], [1.672, 1.366, 5.526], [3.609, 5.487, 1.786], [2.459, 1.563, 10.923], [4.159, 4.481, 9.465], [9.328, 0.684, 6.033], [6.598, 4.151, 2.896], [5.703, 11.018, 6.71], [3.492, 10.287, 3.679], [4.692, 7.941, 8.308], [7.122, 2.649, 10.779], [11.098, 11.221, 9.2], [2.431, 6.912, 4.955], [1.974, 8.756, 7.446], [9.234, 1.633, 2.384], [8.749, 4.153, 7.403], [5.209, 3.307, 6.192], [0.459, 10.351, 1.207], [10.707, 6.951, 6.05], [3.405, 2.391, 3.037], [8.969, 9.466, 3.496], [5.14, 10.924, 9.951]], "Zr": [[9.462, 5.202, 10.217], [1.061, 3.567, 8.541]]}}, "structure_relaxed_by_dft": {"cubic_cell_side_angstrom": 11.118, "positions_angstrom": {"Bi": [[8.243, 7.806, 8.785], [5.586, 7.516, 4.835], [1.229, 6.939, 9.83]], "O": [[1.842, 5.532, 0.866], [5.62, 6.019, 2.241], [4.764, 6.213, 9.135], [1.09, 8.297, 5.473], [3.398, 7.406, 6.546], [6.509, 10.573, 8.019], [7.827, 5.996, 0.143], [0.16, 1.72, 9.312], [4.203, 4.818, 0.193], [2.177, 5.178, 8.894], [6.621, 3.625, 0.92], [1.253, 6.703, 3.255], [9.319, 5.359, 6.043], [10.229, 3.159, 2.18], [4.193, 9.838, 7.57], [4.814, 9.653, 2.369], [8.344, 10.793, 2.701], [8.345, 3.396, 9.558], [8.329, 1.64, 0.66], [6.141, 7.734, 7.048], [9.146, 9.969, 5.231], [1.733, 2.521, 7.017], [5.313, 8.793, 9.743], [2.171, 3.95, 2.588], [4.15, 0.747, 3.837], [10.708, 9.307, 2.808], [3.382, 8.254, 4.114], [0.668, 7.647, 7.698], [2.781, 8.264, 8.863], [9.266, 7.889, 6.987], [0.087, 4.138, 10.58], [0.152, 0.535, 5.979], [7.966, 5.333, 2.884], [4.023, 10.439, 11.056], [2.083, 10.292, 2.375], [5.952, 4.339, 4.726], [3.773, 1.61, 1.332], [5.513, 3.232, 9.548], [1.189, 10.351, 8.081], [10.025, 6.97, 9.783], [7.329, 0.634, 5.786], [1.598, 1.743, 3.919], [10.411, 5.66, 1.316], [10.317, 10.079, 10.691], [4.22, 4.322, 7.392], [3.674, 2.985, 4.932], [7.264, 8.094, 3.588], [2.586, 10.5, 5.585], [10.394, 4.546, 8.318], [0.98, 5.709, 5.812], [3.63, 7.371, 1.137], [3.573, 5.731, 3.912], [2.708, 2.984, 9.858], [10.007, 7.368, 4.236], [5.318, 9.686, 4.994], [9.549, 1.46, 4.328], [0.664, 8.204, 0.874], [8.047, 5.697, 8.541], [10.662, 0.566, 1.793], [9.531, 10.991, 7.93], [1.497, 10.974, 10.835], [4.59, 3.751, 2.552], [9.33, 2.446, 6.89], [6.909, 3.535, 6.988], [4.837, 1.45, 6.616], [6.235, 0.78, 10.253], [3.604, 0.854, 9.168], [9.01, 7.866, 1.868], [1.354, 2.284, 0.75], [6.499, 8.291, 0.827], [7.449, 2.479, 3.121]], "Ta": [[4.729, 8.797, 0.716], [0.623, 3.928, 1.305], [7.38, 6.804, 1.74], [10.873, 7.247, 2.245], [1.8, 1.2, 5.693], [3.527, 5.44, 1.854], [2.764, 1.291, 10.926], [4.063, 4.396, 9.463], [9.278, 0.731, 6.03], [6.544, 4.086, 2.889], [5.749, 10.95, 6.354], [3.453, 10.093, 3.636], [4.623, 7.786, 8.182], [7.054, 2.515, 10.633], [10.907, 11.053, 9.169], [2.299, 6.704, 4.864], [2.021, 8.953, 7.109], [9.097, 1.578, 2.439], [8.665, 4.208, 7.37], [5.171, 3.349, 6.192], [0.418, 10.189, 1.197], [10.54, 6.945, 6.012], [3.327, 2.392, 3.153], [8.862, 9.253, 3.554], [5.017, 10.778, 9.346]], "Zr": [[9.406, 5.135, 10.289], [0.968, 3.504, 8.634]]}}, "run_times": ["melt and quench on the learned potential PET-MAD-S 1.6 (with VASP's single points, to correct its pressure), 6 runs (100 to 101 atoms): 6,438 to 7,139 s each on 4 vCPUs (AMD EPYC).", "r²SCAN+rVV10 relaxation in VASP, 6 runs (100 to 101 atoms): 887 to 2,314 s each on 16 vCPUs (AMD EPYC, Intel Xeon).", "r²SCAN response to a field in VASP, 4 runs (100 to 101 atoms): 1,849 to 3,669 s each on 16 vCPUs (AMD EPYC).", "r²SCAN+rVV10 force constants in VASP, 4 runs (100 to 101 atoms): 506 to 1,088 s each on 16 vCPUs (AMD EPYC, Intel Xeon).", "r²SCAN+rVV10 elastic constants in VASP, 6 runs (100 to 101 atoms): 853 to 2,043 s each on 16 vCPUs (AMD EPYC, Intel Xeon).", "HSE06 levels in VASP, 4 runs (100 to 101 atoms): 364 to 469 s each on 16 vCPUs (AMD EPYC, Intel Xeon).", "r²SCAN optical spectrum in VASP, 4 runs (100 to 101 atoms): 883 to 1,044 s each on 16 vCPUs (AMD EPYC).", "r²SCAN response to a field in VASP (again, by damped steps, as the Born charges had missed their sum rule), 2 runs (100 atoms): 2,711 to 4,376 s each on 16 vCPUs (AMD EPYC, Intel Xeon)."]}